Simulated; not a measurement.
{"formula": "LaCuO2", "space_group": "P6_3/mmc", "property": "phonon spectrum", "method": {"name": "harmonic phonons by finite displacements in r²SCAN", "program": "The DFT code for the forces and phonopy 4.13 for the interpolation, with our own scripts for the force constants and sums", "known_error": "In our tests of r²SCAN on insulators without moments, the highest optical frequency at Γ, without any longitudinal shift, was typically 1.3% from the measured one (91 crystals) and the entropy at 298 K 1.2% (62), with nine in ten within about 6 and 4%, but one soft polar mode was 30% too low."}, "notes": ["The force constants are from frozen waves at 8 distinct wavevectors, on a superlattice that is at least 15 Å across.", "The LO–TO splitting is from Born charges and ε∞ found by perturbation theory with r²SCAN.", "The sums over the modes are given whether or not the crystal survives to each temperature, and leave out anharmonicity and thermal expansion.", "An instability between the calculated wavevectors could be missed, as could a weak one to a uniform strain.", "The Debye temperature is that of a Debye spectrum with the same mean frequency, and can lie far from the usual one, which rests on the sound waves.", "The dispersion's lines are in the reciprocal axes of the conventional cell, and run from Γ up to the wave that doubles the primitive cell. A point with * is interpolated, which is least sure for the lowest branches, and can make a real mode imaginary. At ζ = 0 the longitudinal modes have their shift for that direction.", "The remaining notes are on the crystal's structure and ground state.", "r²SCAN binds monovalent Cu in oxides too weakly against divalent Cu and the metal, by about 0.1 eV for each Cu atom in our test against measurement. So it makes Cu₂O unstable against CuO and Cu, though the real one is stable.", "r²SCAN puts Cu's and Ag's filled d levels too high, so such a compound's gap is typically 0.8 to 1.5 eV too narrow, and can close."], "structure": {"cell": {"a": 3.851, "c": 11.267}, "sites": [["La", "2a", 0, 0, 0], ["Cu", "2c", "1/3", "2/3", 0.25], ["O", "4f", "1/3", "2/3", 0.0907]], "relaxed_in": "r²SCAN", "starting_structure": "a calculated one from the Open Quantum Materials Database"}, "values": {"has_imaginary_modes": false, "highest_frequency_cm-1": 709, "optical_frequencies_at_gamma_cm-1": [30, 30, 108, 108, 116, 116, 145, 195, 195, 238, 238, 282, 282, 301, 301, 333, 333, 617, 643, 651, 709], "frequencies_at_zone_boundary_cm-1": {"A": [20, 20, 20, 20, 88, 88, 112, 112, 112, 112, 226, 226, 255, 255, 255, 255, 322, 322, 322, 322, 646, 646, 705, 705], "M": [48, 53, 86, 90, 94, 98, 108, 119, 144, 162, 214, 216, 260, 265, 275, 295, 301, 313, 414, 432, 597, 604, 633, 640], "L": [51, 51, 91, 91, 93, 93, 115, 115, 154, 154, 214, 214, 269, 269, 277, 277, 308, 308, 424, 424, 600, 600, 637, 637]}, "dispersion_cm-1": {"(ζ, 0, 0)": {"ζ = 0": [0, 0, 0, 30, 30, 108, 108, 116, 134, 145, 195, 195, 238, 238, 282, 301, 301, 333, 333, 421, 617, 643, 651, 709], "ζ = 1/8*": [17, 36, 51, 65, 76, 103, 106, 116, 135, 138, 186, 190, 242, 285, 291, 298, 298, 327, 330, 423, 619, 628, 644, 698], "ζ = 1/4": [34, 64, 80, 86, 93, 103, 116, 116, 124, 164, 177, 188, 248, 279, 290, 291, 311, 324, 366, 428, 608, 624, 628, 674], "ζ = 3/8*": [48, 61, 80, 93, 100, 100, 101, 118, 142, 166, 200, 206, 256, 265, 284, 295, 297, 319, 404, 431, 599, 611, 629, 651], "ζ = 1/2": [48, 53, 86, 90, 94, 98, 108, 119, 144, 162, 214, 216, 260, 265, 275, 295, 301, 313, 414, 432, 597, 604, 633, 640]}, "(ζ, ζ, 0)": {"ζ = 0": [0, 0, 0, 30, 30, 108, 108, 116, 134, 145, 195, 195, 238, 238, 282, 301, 301, 333, 333, 421, 617, 643, 651, 709], "ζ = 1/6*": [39, 77, 79, 94, 98, 102, 108, 123, 130, 171, 174, 189, 252, 276, 292, 292, 307, 325, 378, 427, 604, 622, 625, 666], "ζ = 1/4": [48, 53, 90, 92, 98, 99, 132, 144, 145, 168, 195, 201, 242, 275, 283, 287, 307, 320, 413, 434, 597, 603, 630, 642], "ζ = 1/3*": [37, 59, 90, 90, 95, 97, 145, 145, 180, 180, 187, 187, 231, 276, 282, 282, 313, 313, 424, 440, 595, 595, 633, 633], "ζ = 1/2": [48, 53, 86, 90, 94, 98, 108, 119, 144, 162, 214, 216, 260, 265, 275, 295, 301, 313, 414, 432, 597, 604, 633, 640]}, "(0, 0, ζ)": {"ζ = 0": [0, 0, 0, 30, 30, 108, 108, 116, 116, 145, 195, 238, 238, 242, 282, 282, 301, 301, 333, 333, 643, 651, 700, 709], "ζ = 1/8*": [5, 5, 23, 30, 30, 108, 108, 116, 116, 139, 199, 240, 240, 241, 278, 278, 304, 304, 332, 332, 643, 651, 701, 709], "ζ = 1/4*": [10, 10, 27, 27, 45, 109, 109, 115, 115, 126, 208, 238, 243, 243, 271, 271, 311, 311, 330, 330, 644, 650, 702, 708], "ζ = 3/8*": [15, 15, 24, 24, 67, 108, 111, 111, 114, 114, 217, 233, 248, 248, 263, 263, 317, 317, 327, 327, 645, 648, 703, 707], "ζ = 1/2": [20, 20, 20, 20, 88, 88, 112, 112, 112, 112, 226, 226, 255, 255, 255, 255, 322, 322, 322, 322, 646, 646, 705, 705]}}, "density_of_states": {"bin_width_cm-1": 40, "percent_of_modes": [1, 10, 20, 8, 8, 3, 10, 13, 2, 1, 6, 0, 0, 0, 3, 10, 4, 1]}, "mean_frequency_cm-1": 269, "mean_frequency_by_element_cm-1": {"La": 129, "Cu": 163, "O": 391}, "debye_temperature_of_the_mean_frequency_K": 515, "widest_gap_cm-1": 155, "branch_groups": [{"branches": 20, "range_cm-1": [0, 440], "kinetic_energy_percent": {"O": 43, "La": 30, "Cu": 27}}, {"branches": 4, "range_cm-1": [595, 709], "kinetic_energy_percent": {"O": 86, "Cu": 13}}], "zero_point_energy_meV_per_atom": 49.9, "vibrational_free_energy_meV_per_atom": {"50 K": 49, "100 K": 46, "200 K": 31, "298 K": 6, "600 K": -107, "1000 K": -315}, "vibrational_entropy_J_per_K_mol_atoms": {"50 K": 3.3, "100 K": 9.4, "200 K": 19.8, "298 K": 27.6, "600 K": 43.4, "1000 K": 55.8}, "isochoric_heat_capacity_J_per_K_mol_atoms": {"50 K": 5.9, "100 K": 11.8, "200 K": 18.1, "298 K": 21.0, "600 K": 23.7, "1000 K": 24.5}, "isochoric_specific_heat_at_298_K_J_per_g_K": 0.358, "mean_on_site_force_constant_N_per_m": {"La": 176, "Cu": 194, "O": 170}, "rms_displacement_along_one_axis_at_298_K_Å": {"La": 0.092, "Cu": 0.114, "O": 0.099}, "rms_displacement_along_one_axis_at_0_K_Å": {"La": 0.036, "Cu": 0.05, "O": 0.059}, "rms_displacement_by_axis_at_298_K_Å": {"La": {"c": 0.121, "perpendicular to c": 0.074}, "Cu": {"c": 0.085, "perpendicular to c": 0.126}, "O": {"c": 0.09, "perpendicular to c": 0.103}}}, "measured": ["Measured on LaCuO2 (3-layer polytype, R-3m): highest zone-centre phonon 652 cm⁻¹ (powder, Raman)."], "ground_state": {"method": "r²SCAN", "program": "dft", "energy_above_hull_meV_per_atom": 19, "magnetic_order": "none"}, "notes_on_the_results": {"notes": ["The optical frequencies at Γ are without the shift of the longitudinal modes, which takes none above the highest.", "The zone's boundary is listed only where a wave doubles the cell. The softest mode there has 68% of its kinetic energy on La, 16% on Cu and 15% on O, and moves the atoms mostly perpendicular to c."]}, "run_times": {"this_property": ["r²SCAN single point, 7 runs (8 atoms, 192 k-points): 11 to 30 s each on 4 vCPUs (AMD EPYC), summing to 3.0 min.", "r²SCAN single point, 26 runs: from 16 s (16 atoms, 96 k-points) to 55 s (32 atoms, 48 k-points) on 16 vCPUs (AMD EPYC), summing to 14 min.", "r²SCAN DFPT permittivity and Born charges with their ground state (8 atoms, 147 k-points, further k-points of its own for the field's response): 29 s on 4 vCPUs (AMD EPYC).", "phonopy, phonon spectrum and thermal properties from given force constants (8 atoms): 2 s on 4 vCPUs (AMD EPYC).", "phonopy, phonon density of states from given force constants (8 atoms): 2 s on 4 vCPUs (AMD EPYC).", "phonopy, phonon dispersion from given force constants (8 atoms): 2 s on 4 vCPUs (AMD EPYC).", "Together these used 4.0 vCPU-hours."]}}